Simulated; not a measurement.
{"formula": "Ca2Sc2Sb2O", "space_group": "I4/mmm", "property": "plasma frequency and Fermi velocity", "method": {"name": "r²SCAN", "program": "The DFT code and BoltzTraP2 26.3.1", "known_error": "In our tests on 28 metals, its plasma frequencies missed the measured ones by 13% in the median and were mostly too high, most of all in the magnets Fe and FeSn, at 1.7 and 2.6 times the measured."}, "notes": ["BoltzTraP2 interpolated the bands from 205 irreducible k-points. The sums over the Fermi surface are at 300 K, without spin–orbit coupling, averaged over magnetic domains. The plasma frequency is Drude's, unscreened. All electrons are taken to have one mean free path λ, which isn't calculated. Correlations that make electrons heavier are left out.", "These are the figures of the magnetic order that is given, and can change much with that order."], "caution": "The crystal's structure or ground state is in some doubt; see the notes after the results.", "values": {"plasma_frequency_eV": 2.03, "rms_fermi_velocity_1e5_m_per_s": 2.77, "resistivity_times_mean_free_path_1e-16_ohm_m2": 36.1, "lowest_plasma_frequency_eV": 1.16, "highest_plasma_frequency_eV": 2.34, "resistivity_times_mean_free_path_along_best_axis_1e-16_ohm_m2": 28.1, "resistivity_times_mean_free_path_along_worst_axis_1e-16_ohm_m2": 82.7}, "structure": {"cell": {"a": 4.397, "c": 16.46}, "sites": [["Ca", "4e", 0, 0, 0.169], ["Sc", "4c", 0, 0.5, 0], ["Sb", "4e", 0, 0, 0.3689], ["O", "2a", 0, 0, 0]], "relaxed_in": "r²SCAN", "starting_structure": "a calculated one from the Alexandria database"}, "ground_state": {"method": "r²SCAN", "program": "dft", "energy_above_hull_meV_per_atom": 25, "magnetic_order": "antiferromagnetic"}, "notes_on_the_results": {"notes": ["The plasma frequency is 2.34 eV in the ab plane and 1.16 along c, with a root mean square of 2.03. On their own k-mesh, these sums have 0.46 states per eV and atom at the Fermi level.", "The resistivity times λ is 28.1 × 10⁻¹⁶ Ω m² in the ab plane and 82.7 along c, with a harmonic mean of 36.1.", "The remaining notes are on the crystal's structure and ground state.", "Only some starts reach its moments, and DFT often gives such a metal moments that the real one lacks, so this one's may not be real.", "In its magnetic order, a distortion strains the crystal by up to 0.3%, which is averaged out in the structure that is given."]}, "run_times": {"this_property": ["r²SCAN single point with band energies, 3 runs (14 atoms, 288 k-points, spin-polarised): from 45 s (bands at 80 k-points) to 70 s (bands at 320 k-points) on 16 vCPUs (AMD EPYC), summing to 2.7 min.", "BoltzTraP2, band interpolation and Boltzmann transport, 2 runs (14 atoms, 12 bands): 3 s (80 irreducible k-points) and 4 s (205 irreducible k-points) on 4 vCPUs (AMD EPYC).", "Together these used 43 vCPU-minutes."]}}